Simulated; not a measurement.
{"formula": "Zr4O5N2", "space_group": "P1", "property": "electric field gradients and quadrupole couplings", "method": {"name": "r²SCAN", "program": "dft", "known_error": "In our tests on 74 crystals, 83 quadrupole couplings of various elements lay typically 10% from the measured ones, and within 25% four times in five, though small ones can be far off."}, "notes": ["The gradients are for atoms at rest. Vzz is the tensor's principal value of largest size. A coupling is the size of eQVzz/h, for the isotope's tabulated quadrupole moment Q (Stone, IAEA, INDC(NDS)-0833, 2021). A site's number counts its element's sites in the structure's order.", "The remaining notes are on the crystal's structure and ground state.", "The gap in r²SCAN is typically 20 to 30% too narrow, by our tests."], "caution": "Some of these results are doubtful; see the notes after them.", "structure": {"cell": {"a": 8.781, "b": 8.805, "c": 8.811, "alpha": 109.35, "beta": 109.51, "gamma": 109.26}, "sites": [["Zr", "1a", 0, 0, 0], ["Zr", "1a", 0.0034, 0.2608, 0.7735], ["Zr", "1a", 0.2106, 0.2032, 0.4728], ["Zr", "1a", 0.2158, 0.4821, 0.2612], ["Zr", "1a", 0.2394, 0.0073, 0.7695], ["Zr", "1a", 0.2589, 0.7171, 0.013], ["Zr", "1a", 0.4569, 0.9554, 0.5013], ["Zr", "1a", 0.4738, 0.1744, 0.2266], ["Zr", "1a", 0.4902, 0.4745, 0.9646], ["Zr", "1a", 0.5096, 0.7127, 0.7313], ["Zr", "1a", 0.7087, 0.4233, 0.7007], ["Zr", "1a", 0.7178, 0.2209, 0.9794], ["Zr", "1a", 0.7286, 0.9477, 0.1983], ["Zr", "1a", 0.7517, 0.709, 0.5199], ["Zr", "1a", 0.9422, 0.4323, 0.476], ["Zr", "1a", 0.973, 0.7229, 0.2742], ["O", "1a", 0.0103, 0.7147, 0.5305], ["O", "1a", 0.1932, 0.7148, 0.227], ["O", "1a", 0.2148, 0.4787, 0.5098], ["O", "1a", 0.2163, 0.9736, 0.5067], ["O", "1a", 0.2334, 0.2445, 0.7408], ["O", "1a", 0.2561, 0.2546, 0.248], ["O", "1a", 0.277, 0.4797, 0.0409], ["O", "1a", 0.434, 0.9268, 0.7343], ["O", "1a", 0.4445, 0.179, 0.4624], ["O", "1a", 0.481, 0.4522, 0.7112], ["O", "1a", 0.5142, 0.9521, 0.2761], ["O", "1a", 0.7191, 0.1865, 0.2196], ["O", "1a", 0.721, 0.7149, 0.2664], ["O", "1a", 0.7349, 0.9749, 0.9636], ["O", "1a", 0.7597, 0.5055, 0.9877], ["O", "1a", 0.7743, 0.7186, 0.7745], ["O", "1a", 0.9422, 0.1786, 0.4828], ["O", "1a", 0.9555, 0.4596, 0.2408], ["O", "1a", 0.9666, 0.9844, 0.7248], ["O", "1a", 0.9919, 0.2427, 0.0052], ["N", "1a", 0.0038, 0.4976, 0.7626], ["N", "1a", 0.2172, 0.9348, 0.9803], ["N", "1a", 0.4711, 0.7158, 0.9587], ["N", "1a", 0.4882, 0.2475, 0.0077], ["N", "1a", 0.4983, 0.7116, 0.4757], ["N", "1a", 0.6956, 0.4426, 0.4579], ["N", "1a", 0.7144, 0.1842, 0.7177], ["N", "1a", 0.9818, 0.9486, 0.2128]], "relaxed_in": "r²SCAN", "starting_structure": "a calculated one from the Alexandria database"}, "values": {"sites": {"Zr1": {"Vzz_1e21_V_per_m2": 4.77, "asymmetry": 0.72, "isotope": "91Zr", "quadrupole_coupling_size_MHz": 20.3, "highest_NQR_line_MHz": 5.62}, "Zr2": {"Vzz_1e21_V_per_m2": 9.02, "asymmetry": 0.49, "isotope": "91Zr", "quadrupole_coupling_size_MHz": 38.4, "highest_NQR_line_MHz": 11.0}, "Zr3": {"Vzz_1e21_V_per_m2": -4.72, "asymmetry": 0.67, "isotope": "91Zr", "quadrupole_coupling_size_MHz": 20.1, "highest_NQR_line_MHz": 5.61}, "Zr4": {"Vzz_1e21_V_per_m2": -5.43, "asymmetry": 0.65, "isotope": "91Zr", "quadrupole_coupling_size_MHz": 23.1, "highest_NQR_line_MHz": 6.48}, "Zr5": {"Vzz_1e21_V_per_m2": 5.91, "asymmetry": 0.77, "isotope": "91Zr", "quadrupole_coupling_size_MHz": 25.2, "highest_NQR_line_MHz": 6.92}, "Zr6": {"Vzz_1e21_V_per_m2": 5.15, "asymmetry": 0.15, "isotope": "91Zr", "quadrupole_coupling_size_MHz": 21.9, "highest_NQR_line_MHz": 6.55}, "Zr7": {"Vzz_1e21_V_per_m2": 4.95, "asymmetry": 0.93, "isotope": "91Zr", "quadrupole_coupling_size_MHz": 21.1, "highest_NQR_line_MHz": 5.64}, "Zr8": {"Vzz_1e21_V_per_m2": 10.3, "asymmetry": 0.77, "isotope": "91Zr", "quadrupole_coupling_size_MHz": 44.0, "highest_NQR_line_MHz": 12.1}, "Zr9": {"Vzz_1e21_V_per_m2": -9.54, "asymmetry": 0.68, "isotope": "91Zr", "quadrupole_coupling_size_MHz": 40.6, "highest_NQR_line_MHz": 11.3}, "Zr10": {"Vzz_1e21_V_per_m2": -8.93, "asymmetry": 0.95, "isotope": "91Zr", "quadrupole_coupling_size_MHz": 38.0, "highest_NQR_line_MHz": 10.1}, "Zr11": {"Vzz_1e21_V_per_m2": 6.4, "asymmetry": 0.36, "isotope": "91Zr", "quadrupole_coupling_size_MHz": 27.2, "highest_NQR_line_MHz": 7.97}, "Zr12": {"Vzz_1e21_V_per_m2": -8.68, "asymmetry": 0.59, "isotope": "91Zr", "quadrupole_coupling_size_MHz": 36.9, "highest_NQR_line_MHz": 10.5}, "Zr13": {"Vzz_1e21_V_per_m2": 7.18, "asymmetry": 0.67, "isotope": "91Zr", "quadrupole_coupling_size_MHz": 30.6, "highest_NQR_line_MHz": 8.54}, "Zr14": {"Vzz_1e21_V_per_m2": -4.19, "asymmetry": 0.79, "isotope": "91Zr", "quadrupole_coupling_size_MHz": 17.8, "highest_NQR_line_MHz": 4.88}, "Zr15": {"Vzz_1e21_V_per_m2": 5.03, "asymmetry": 0.75, "isotope": "91Zr", "quadrupole_coupling_size_MHz": 21.4, "highest_NQR_line_MHz": 5.9}, "Zr16": {"Vzz_1e21_V_per_m2": 4.31, "asymmetry": 0.18, "isotope": "91Zr", "quadrupole_coupling_size_MHz": 18.3, "highest_NQR_line_MHz": 5.46}, "O1": {"Vzz_1e21_V_per_m2": 2.64, "asymmetry": 0.16, "isotope": "17O", "quadrupole_coupling_size_MHz": 1.64, "highest_NQR_line_MHz": 0.488}, "O2": {"Vzz_1e21_V_per_m2": 1.79, "asymmetry": 0.48, "isotope": "17O", "quadrupole_coupling_size_MHz": 1.11, "highest_NQR_line_MHz": 0.319}, "O3": {"Vzz_1e21_V_per_m2": 2.43, "asymmetry": 0.83, "isotope": "17O", "quadrupole_coupling_size_MHz": 1.5, "highest_NQR_line_MHz": 0.409}, "O4": {"Vzz_1e21_V_per_m2": -2.29, "asymmetry": 0.77, "isotope": "17O", "quadrupole_coupling_size_MHz": 1.42, "highest_NQR_line_MHz": 0.389}, "O5": {"Vzz_1e21_V_per_m2": 1.59, "asymmetry": 0.66, "isotope": "17O", "quadrupole_coupling_size_MHz": 0.983, "highest_NQR_line_MHz": 0.275}, "O6": {"Vzz_1e21_V_per_m2": -2.51, "asymmetry": 0.97, "isotope": "17O", "quadrupole_coupling_size_MHz": 1.55, "highest_NQR_line_MHz": 0.413}, "O7": {"Vzz_1e21_V_per_m2": 2.33, "asymmetry": 0.72, "isotope": "17O", "quadrupole_coupling_size_MHz": 1.44, "highest_NQR_line_MHz": 0.399}, "O8": {"Vzz_1e21_V_per_m2": -2.42, "asymmetry": 0.73, "isotope": "17O", "quadrupole_coupling_size_MHz": 1.5, "highest_NQR_line_MHz": 0.415}, "O9": {"Vzz_1e21_V_per_m2": 2.17, "asymmetry": 0.79, "isotope": "17O", "quadrupole_coupling_size_MHz": 1.35, "highest_NQR_line_MHz": 0.369}, "O10": {"Vzz_1e21_V_per_m2": -2.14, "asymmetry": 0.93, "isotope": "17O", "quadrupole_coupling_size_MHz": 1.33, "highest_NQR_line_MHz": 0.355}, "O11": {"Vzz_1e21_V_per_m2": 2.42, "asymmetry": 0.35, "isotope": "17O", "quadrupole_coupling_size_MHz": 1.5, "highest_NQR_line_MHz": 0.44}, "O12": {"Vzz_1e21_V_per_m2": -2.05, "asymmetry": 0.82, "isotope": "17O", "quadrupole_coupling_size_MHz": 1.27, "highest_NQR_line_MHz": 0.346}, "O13": {"Vzz_1e21_V_per_m2": -1.71, "asymmetry": 0.84, "isotope": "17O", "quadrupole_coupling_size_MHz": 1.06, "highest_NQR_line_MHz": 0.287}, "O14": {"Vzz_1e21_V_per_m2": 1.82, "asymmetry": 0.99, "isotope": "17O", "quadrupole_coupling_size_MHz": 1.13, "highest_NQR_line_MHz": 0.299}, "O15": {"Vzz_1e21_V_per_m2": -1.95, "asymmetry": 0.6, "isotope": "17O", "quadrupole_coupling_size_MHz": 1.21, "highest_NQR_line_MHz": 0.342}, "O16": {"Vzz_1e21_V_per_m2": 2.13, "asymmetry": 0.14, "isotope": "17O", "quadrupole_coupling_size_MHz": 1.32, "highest_NQR_line_MHz": 0.393}, "O17": {"Vzz_1e21_V_per_m2": -2.48, "asymmetry": 0.62, "isotope": "17O", "quadrupole_coupling_size_MHz": 1.54, "highest_NQR_line_MHz": 0.433}, "O18": {"Vzz_1e21_V_per_m2": 1.97, "asymmetry": 0.67, "isotope": "17O", "quadrupole_coupling_size_MHz": 1.22, "highest_NQR_line_MHz": 0.341}, "O19": {"Vzz_1e21_V_per_m2": 1.58, "asymmetry": 0.34, "isotope": "17O", "quadrupole_coupling_size_MHz": 0.979, "highest_NQR_line_MHz": 0.287}, "O20": {"Vzz_1e21_V_per_m2": 2.31, "asymmetry": 0.99, "isotope": "17O", "quadrupole_coupling_size_MHz": 1.43, "highest_NQR_line_MHz": 0.379}, "N1": {"Vzz_1e21_V_per_m2": 1.53, "asymmetry": 0.55, "Vzz_axis": "at 89° to its shortest bond (to Zr)", "isotope": "14N", "quadrupole_coupling_size_MHz": 0.758, "highest_NQR_line_MHz": 0.673}, "N2": {"Vzz_1e21_V_per_m2": 0.95, "asymmetry": 0.18, "Vzz_axis": "at 86° to its shortest bond (to Zr)", "isotope": "14N", "quadrupole_coupling_size_MHz": 0.468, "highest_NQR_line_MHz": 0.371}, "N3": {"Vzz_1e21_V_per_m2": 1.59, "asymmetry": 0.47, "Vzz_axis": "at 49° to its shortest bond (to Zr)", "isotope": "14N", "quadrupole_coupling_size_MHz": 0.787, "highest_NQR_line_MHz": 0.682}, "N4": {"Vzz_1e21_V_per_m2": 2.0, "asymmetry": 0.54, "Vzz_axis": "at 69° to its shortest bond (to Zr)", "isotope": "14N", "quadrupole_coupling_size_MHz": 0.988, "highest_NQR_line_MHz": 0.875}, "N5": {"Vzz_1e21_V_per_m2": 1.13, "asymmetry": 0.43, "Vzz_axis": "at 86° to its shortest bond (to Zr)", "isotope": "14N", "quadrupole_coupling_size_MHz": 0.56, "highest_NQR_line_MHz": 0.48}, "N6": {"Vzz_1e21_V_per_m2": 1.19, "asymmetry": 0.43, "Vzz_axis": "at 56° to its shortest bond (to Zr)", "isotope": "14N", "quadrupole_coupling_size_MHz": 0.59, "highest_NQR_line_MHz": 0.506}, "N7": {"Vzz_1e21_V_per_m2": 1.85, "asymmetry": 0.72, "Vzz_axis": "at 89° to its shortest bond (to Zr)", "isotope": "14N", "quadrupole_coupling_size_MHz": 0.915, "highest_NQR_line_MHz": 0.851}, "N8": {"Vzz_1e21_V_per_m2": 1.49, "asymmetry": 0.86, "Vzz_axis": "at 86° to its shortest bond (to Zr)", "isotope": "14N", "quadrupole_coupling_size_MHz": 0.738, "highest_NQR_line_MHz": 0.713}}}, "ground_state": {"method": "r²SCAN", "program": "dft", "energy_above_hull_meV_per_atom": 7, "magnetic_order": "none"}, "notes_on_the_results": {"notes": ["By Löwdin's projections, N3's p orbital along the axis of Vzz holds 1.42 electrons, and the two across it 1.44 each on average; N4's p orbital along the axis of Vzz holds 1.41 electrons, and the two across it 1.45 each on average; N7's p orbital along the axis of Vzz holds 1.42 electrons, and the two across it 1.44 each on average. These counts move charge from anions to cations, so they compare only between sites with like neighbours, and to about 0.03 electron. In our tests an imbalance of under 0.2 electron followed the gradient poorly.", "Where the asymmetry is near 1, Vzz's sign and axis say little.", "The remaining notes are on the crystal's structure and ground state.", "Another structure of this formula, one from the Materials Project in space group I4cm, lies 6 meV per atom below the crystal."]}, "run_times": {"this_property": ["r²SCAN single point with electric field gradients (44 atoms, 96 k-points): 54 s on 16 vCPUs (AMD EPYC).", "r²SCAN single point (44 atoms, 96 k-points): 1.8 min on 16 vCPUs (AMD EPYC).", "Together these used 42 vCPU-minutes."]}}